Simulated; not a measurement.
{"formula": "NbMn4Al", "space_group": "F-43m", "property": "optical response and colour of a metal", "method": {"name": "r²SCAN", "program": "dft", "known_error": "In our tests on 21 metals, its reflectance near 633 nm missed the measured one by 4 percentage points in the median, but by 19 to 28 in copper, TiN and AuAl₂, and in an earlier test by 38 in VN."}, "notes": ["The spectrum is that of independent particles, without local fields or spin–orbit coupling. The free electrons' damping isn't calculated, but taken as 0.1 eV. The transitions between bands are smeared by 0.1 eV, and their lifetimes, which would smooth peaks and dips, are left out.", "A reflectance is a flat surface's at normal incidence, and the colour is that of its mirror reflection in daylight. They and ε are means over polarisations. The film is free-standing and has that mean ε, and the sunlight is AM1.5G. The sphere is far smaller than the wavelength, and a value for a range is a mean over photon energy.", "These are the figures of the magnetic order that is given, and can change much with that order. The plasma energy and colour can be far off if the moments are false. Its magnetic order, with its orbitals, has less symmetry than the structure, and so adds to any difference between polarisations. Domains, or warmth, would average that part out.", "The lowest plasmon is taken as the first energy at which ε₁ rises through zero with an ε₂ under 2, or under 5 if that zero is sharp. The strongest peak of energy loss can lie far higher. Over 8 eV ε₁ often grazes zero, so the plasmon can be many eV wide, and another zero could have counted. Its energy hasn't been tested against measurement.", "The remaining notes are on the crystal's structure and ground state.", "r²SCAN can give a metal moments that are too large, or that the real one lacks, and can choose the wrong order."], "caution": "The crystal's structure or ground state is in some doubt; see the notes after the results.", "values": {"unscreened_plasma_energy_of_free_electrons_eV": 2.53, "polarisation_of_plasmon_and_onset": "in the direction in which the crystal conducts best", "lowest_plasmon_eV": 19.21, "interband_onset_eV": null, "reflectance_percent": {"450 nm": 58, "550 nm": 61, "633 nm": 63, "650 nm": 64}, "permittivity_at_633_nm": {"ε1": -4.1, "ε2": 33}, "interband_ε2": {"0.5 eV": 81, "0.75 eV": 52, "1 eV": 47, "1.25 eV": 50, "1.5 eV": 42, "2 eV": 32, "3 eV": 18, "5 eV": 9.7}, "plasmonic_quality_−ε1/ε2_at_633_nm": 0.12, "colour_CIELAB": {"L*": 83, "a*": 1, "b*": 3, "C*": 3}, "sunlight_absorbed_by_an_opaque_piece_percent": 37, "daylight_through_a_10_nm_film_percent": 15, "width_of_hyperbolic_range_eV": null, "absorption_of_a_small_sphere_in_water_um2_per_um3": {"400 to 700 nm": 11, "700 to 1350 nm": 3.0}, "mean_interband_ε2_from_800_to_2500_nm": 51}, "structure": {"cell": {"a": 6.858}, "sites": [["Nb", "4a", 0, 0, 0], ["Mn", "16e", 0.6236, 0.6236, 0.6236], ["Al", "4c", 0.25, 0.25, 0.25]], "relaxed_in": "r²SCAN", "starting_structure": "a calculated one from the Alexandria database"}, "ground_state": {"method": "r²SCAN", "program": "dft", "energy_above_hull_meV_per_atom": 86, "magnetic_order": "antiferromagnetic"}, "notes_on_the_results": {"notes": ["The free electrons' plasma energy is 2.53 eV (2.8 along a, 2.8 along b and 2.0 along c). The plasmon is given for light polarised in the direction in which the crystal conducts best. That polarisation's ε₁ first rises through zero at 0.57 eV, but with an ε₂ of 69 that is too damped to count as a plasmon. The lowest zero that is sharp, or has little loss, is the plasmon at 19.21 eV.", "For light polarised in the direction in which the crystal conducts best, the ε₂ of the transitions between bands is already over 1 at 0.3 eV, the lowest energy that is looked at, so no onset is given. A clear window, in which it stays under 1 just above the plasmon, is looked for only where the plasmon lies under 5 eV.", "At 633 nm, by axis, ε is −6.4 + 34i along a, −6.4 + 34i along b and 0.72 + 30i along c. Depending on the polarisation, the reflectance runs from 60 to 65%, a contrast of 5 points.", "The absorption of a small sphere of it in water has no strong, clear peak between 0.5 and 5 eV, but rises to 53 μm² per μm³ by 5 eV. The sphere's plasmon needs ε₁ near −3.5 and a small ε₂.", "From 1.92 eV to 2.32 eV, ε₁ is negative for one polarisation and positive for another, and that is the widest of several such stretches. But to count as hyperbolic it has to be larger in size than ε₂ in both, and no such range is 0.05 eV wide. Within that stretch it comes nearest at 2.24 eV, where ε is −6.8 + 24i along a and 1.9 + 30i along c.", "The order of its spins splits polarisations that the structure makes alike, so its contrast between polarisations and any hyperbolic range may owe something to that order, and aren't given as values.", "The remaining notes are on the crystal's structure and ground state.", "In its magnetic order, a distortion strains the crystal by up to 0.6% and shifts atoms by up to 0.04 Å, which is averaged out in the structure that is given."]}, "run_times": {"this_property": ["r²SCAN single point with independent-particle optics (12 atoms, 490 k-points, 245-point k-mesh for the optics, 179 bands, k·p interpolation between the k-points, spin-polarised): 68 s on 16 vCPUs (AMD EPYC)."]}}